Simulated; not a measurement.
{"formula": "TaNiTe2", "space_group": "Pmna", "property": "band gap", "method": {"name": "HSE06, without phonons or spin–orbit coupling, but for the values that name the coupling", "program": "dft", "known_error": "In our tests HSE06 closed several narrow gaps, of up to 0.3 eV, and an optical one of 0.75 eV. A zero can also be false where the real crystal has a lower symmetry."}, "notes": ["The calculation keeps the crystal's symmetry, so it could miss a gap that needs orbitals or charges to order, or atoms to pair."], "structure": {"cell": {"a": 7.891, "b": 7.36, "c": 6.24}, "sites": [["Ni", "4h", 0, 0.1166, 0.1435], ["Ta", "4e", 0.2946, 0, 0], ["Te", "4g", 0.25, 0.3158, 0.25], ["Te", "4h", 0, 0.2219, 0.7491]], "relaxed_in": "r²SCAN+rVV10", "starting_structure": "a calculated one from the Materials Project"}, "values": {"band_gap_eV": 0.0, "band_gap_with_spin_orbit_eV": 0.0}, "ground_state": {"method": "r²SCAN+rVV10", "program": "dft", "energy_above_hull_meV_per_atom": 0, "band_gap_eV": 0.0, "band_gap_with_spin_orbit_eV": 0.0, "magnetic_order": "none"}, "notes_on_the_results": {"notes": ["When HSE06 is made self-consistent with spin–orbit coupling, there is still no gap."]}, "run_times": {"this_property": ["HSE06 single point with band energies (16 atoms, 54 k-points, bands at 12 k-points): 5.5 min on 16 vCPUs (AMD EPYC).", "HSE06 single point (16 atoms, 54 k-points): 1.9 min on 16 vCPUs (AMD EPYC).", "r²SCAN+SOC single point with band energies (16 atoms, 72 k-points, with a search for the band edges over many further k-points): 57 s on 16 vCPUs (AMD EPYC).", "HSE06+SOC single point with band energies (16 atoms, 54 k-points, bands at 4 k-points): 7.9 h on 8 vCPUs (AMD EPYC).", "r²SCAN single point (16 atoms, 36 k-points): 12 s on 4 vCPUs (AMD EPYC).", "r²SCAN single point (16 atoms, 240 k-points): 17 s on 16 vCPUs (AMD EPYC).", "r²SCAN single point with band energies (16 atoms, 120 k-points, bands at 142 k-points): 19 s on 16 vCPUs (AMD EPYC).", "Together these used 65 vCPU-hours."]}}